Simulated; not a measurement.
{"formula": "CsMnSb", "space_group": "P4/nmm", "property": "band gap", "method": {"name": "HSE06, without phonons or spin–orbit coupling, but for the values that name the coupling", "program": "dft", "known_error": "We have no test on such magnets, and in our tests on 44 magnetic insulators of 3d metals HSE06 missed the measured gap by 0.7 eV on average."}, "notes": ["Whether the gap is direct is judged in the zone of the magnetic cell, which is twice as large as the crystal's primitive cell and folds its bands.", "That is with the moments along c, and is only an estimate, since a magnet's band edges may be other states in the two methods.", "The remaining notes are on the crystal's structure and ground state.", "r²SCAN+rVV10 can choose the wrong magnetic order, or give one to a crystal that really has none."], "structure": {"origin_choice": 2, "cell": {"a": 4.726, "c": 8.914}, "sites": [["Cs", "2c", 0.25, 0.25, 0.358], ["Mn", "2a", 0.75, 0.25, 0], ["Sb", "2c", 0.25, 0.25, 0.8306]], "relaxed_in": "r²SCAN+rVV10", "starting_structure": "a calculated one from the Materials Project"}, "values": {"band_gap_eV": 1.41, "gap_type": "direct", "least_direct_gap_eV": 1.41, "band_gap_with_spin_orbit_eV": 1.31}, "ground_state": {"method": "r²SCAN+rVV10", "program": "dft", "energy_above_hull_meV_per_atom": 0, "band_gap_eV": 0.98, "band_gap_with_spin_orbit_eV": 0.87, "magnetic_order": "antiferromagnetic"}, "notes_on_the_results": {"notes": ["The gap with spin–orbit coupling is HSE06's, less the 0.10 eV that the coupling takes from the gap in r²SCAN+rVV10 on this structure."]}, "run_times": {"this_property": ["HSE06 single point with band energies (12 atoms, 18 k-points, bands at 4 k-points, spin-polarised): 35 s on 16 vCPUs (AMD EPYC).", "HSE06 single point (12 atoms, 18 k-points, spin-polarised): 26 s on 16 vCPUs (AMD EPYC).", "Together these used 16 vCPU-minutes."]}}